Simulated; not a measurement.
{"reaction": "TeClI → TeCl + I", "what": "Loss of I from chloroiodotellurium as a radical, in the gas", "about": "Each species is calculated as one uncharged molecule in vacuum, in its lowest form found, whatever its form in a real solid, liquid or vapour. Molecules are chosen to fill series, and some have never been made.", "series": ["Loss of I from MClI as a radical, in the gas", "Loss of X from TeClX as a radical, in the gas", "Loss of I from TeIZ as a radical, in the gas"], "method": {"program": "The DFT code, in Gaussian basis sets, with all electrons and scalar relativity (X2C).", "structures": "Shapes, conformers and spins were searched with the learned potential OrbMol-v2. The lowest few of each spin were then relaxed in PBE0-D3(BJ), which also gave the harmonic vibrations. That used x2c-TZVPPall on C and H, and the energies' basis on other atoms.", "energies": "Single points on those structures, each with a search for lower electronic states, in x2c-TZVPPall (quadruple zeta from K on) with added diffuse functions, and with no counterpoise correction. Open shells are unrestricted, and so is a singlet where that lowers it. Each species has the spin that is lowest in ωB97M-V, which is the main method. ωB97M(2) is a double hybrid.", "CCSD(T)": "On restricted Hartree–Fock orbitals, in x2c-TZVPPall, plus MP2's change on going to x2c-QZVPPall with added diffuse functions. Hf to Hg instead have cc-pwCVTZ-PP and cc-pwCVQZ-PP, with core potentials. The valence is correlated, with any shells just under it, and the rest is frozen. It isn't extrapolated to a complete basis.", "thermal_terms": "An ideal gas at 1 bar, of rigid rotors with PBE0-D3(BJ)'s unscaled harmonic vibrations. The entropy of modes under about 100 cm⁻¹ is damped by Grimme's formula. Only one conformer counts, so entropies and free energies of floppy molecules are rough. All the methods share these terms, and the spin–orbit shift.", "charges_and_bond_orders": "Intrinsic charges and spin populations come from the DFT code's own form of intrinsic atomic orbitals, and bond orders are Wiberg–Mayer indices in similar orbitals.", "spin_orbit_coupling": "Its shift is that of self-consistent two-component PBE0, in a triple-zeta basis with spin–orbit core potentials on heavy atoms. A light degenerate radical has its first-order lowering instead, and a free F, Cl or Br atom has its hydride's shift plus that lowering (an atom's from the DFT code's built-in PBE atom)."}, "check_against_measurements": "On 36 measured main-group bond enthalpies (nearly all to H, halogens or alkyls, and none of them to Ga or In), ωB97M-V is off by a mean of 10 kJ/mol (3.1%), and passes the marks that were set beforehand. Its changes between like molecules are 18% off, and 40 of the 40 clear ones have the right sign. The other methods' mean errors are PBE0-D3(BJ) 4.7% on 39, r²SCAN-D4 5.4% on 39, ωB97M(2) 3.3%, CCSD(T) 3.3% on 38. Cases that the two ωB97M functionals were probably fitted to don't count for those.", "check_of_the_search": "Of 139 random reactions that were searched again, with 2.5 times the effort and other random starts, 0 of 263 species and 2 of 32 saddles came out over 4 kJ/mol lower. The largest fall in a barrier was 41 kJ/mol (13%). The reaction enthalpies moved by a mean of 0.1 kJ/mol (0.04%). That leaves out 1 whose repeat hadn't ended.", "doubts": ["TeCl has a degenerate ground state, whose spin–orbit lowering (about 22 kJ/mol to first order) is treated only roughly, and may be missed in part or wholly. Every method shares that error."], "products_less_reactants": {"enthalpy_at_298_K_kJ_per_mol": {"ωB97M-V": 140.3, "PBE0-D3(BJ)": 161.7, "r²SCAN-D4": 157.0, "ωB97M(2)": 156.0, "CCSD(T)": 152.7}, "agreement": "The 5 values agree on its sign. They span 21 kJ/mol, or 15% of ωB97M-V's.", "its_parts_kJ_per_mol": {"ωB97M-V electronic energy": 194.3, "spin–orbit shift": -53.8, "PBE0-D3(BJ) zero-point energy": -1.7, "heating to 298 K": 1.6}, "PBE0-D3(BJ)_entropy_at_298_K_J_per_mol_K": 106, "ωB97M-V_Gibbs_energy_at_1_bar_kJ_per_mol": {"298 K": 109, "500 K": 87, "700 K": 65}, "D3(BJ)_dispersion's_part_of_PBE0's_value_kJ_per_mol": 7.2}, "the_broken_bond_in_PBE0-D3(BJ)": {"ligand": "I", "distances_Å": {"Te–I": 2.67}, "bond_order": 1.01, "relaxed_force_constant_N_per_m": 171, "ligand's_intrinsic_charge_e": -0.1, "ligand's_Bader_charge_e": -0.17, "electronic_energy_to_part_the_unrelaxed_fragments_kJ_per_mol": 215, "their_relaxation_afterwards_kJ_per_mol": {"the rest": 0, "the ligand": 0}}, "ceilings_on_the_rate": {"method": "A rough ceiling, as no path was searched: the equilibrium constant, times the rate at which the two products would rejoin if every collision of hard spheres 5 Å across did so, and at most kT/h. A barrier to rejoining, a change of spin or the need to line up makes the real rate lower, perhaps by powers of ten. It's the forward rate alone, in the high-pressure limit, so a small molecule at a reactor's pressure can be far slower, and a surface far faster. The rates aren't checked against measurements, and an error of 10 kJ/mol changes one 8-fold at 300 °C. The methods share their entropies, whose error can be tenfold too, and isn't in the spread.", "200 °C": {"log10_of_the_rate_per_s": {"ωB97M-V": -0.3, "PBE0-D3(BJ)": -2.6, "r²SCAN-D4": -2.1, "ωB97M(2)": -2.0, "CCSD(T)": -1.6}, "spread_across_methods_in_powers_of_ten": 2.4, "in_ωB97M-V": {"set_by": "the products' parting", "ΔH_kJ_per_mol": 140, "log10_of_the_prefactor_of_exp(−ΔH/RT)_per_s": 15.2}}, "300 °C": {"log10_of_the_rate_per_s": {"ωB97M-V": 2.4, "PBE0-D3(BJ)": 0.5, "r²SCAN-D4": 0.9, "ωB97M(2)": 1.0, "CCSD(T)": 1.3}, "spread_across_methods_in_powers_of_ten": 1.9, "in_ωB97M-V": {"set_by": "the products' parting", "ΔH_kJ_per_mol": 140, "log10_of_the_prefactor_of_exp(−ΔH/RT)_per_s": 15.2}}, "400 °C": {"log10_of_the_rate_per_s": {"ωB97M-V": 4.3, "PBE0-D3(BJ)": 2.7, "r²SCAN-D4": 3.0, "ωB97M(2)": 3.1, "CCSD(T)": 3.4}, "spread_across_methods_in_powers_of_ten": 1.7, "in_ωB97M-V": {"set_by": "the products' parting", "ΔH_kJ_per_mol": 140, "log10_of_the_prefactor_of_exp(−ΔH/RT)_per_s": 15.2}}}, "species": [{"species": "TeClI", "name": "chloroiodotellurium", "formula": "ClITe", "spin": "singlet", "starts_relaxed": {"by the learned potential": 8, "by DFT, until clearly higher": 3}, "in_PBE0-D3(BJ)": {"bonds_to_the_centre": [{"ligand": "Cl", "count": 1, "distances_Å": {"Te–Cl": 2.329}, "bond_order": 0.89, "relaxed_force_constant_N_per_m": 228, "ligand's_intrinsic_charge_e": -0.3}, {"ligand": "I", "count": 1, "distances_Å": {"Te–I": 2.67}, "bond_order": 1.01, "relaxed_force_constant_N_per_m": 171, "ligand's_intrinsic_charge_e": -0.1}], "angles_degrees": {"Cl–Te–I": [100]}, "centre's_charge_e": {"intrinsic": 0.4, "Bader": 0.63}, "dipole_moment_D": 1.42, "highest_filled_level_eV": -6.49, "orbital_gap_eV": 3.52, "zero_point_energy_kJ_per_mol": 4.1, "entropy_at_298_K_J_per_mol_K": 328, "strongest_harmonic_infrared_bands_[cm⁻¹,km/mol]": [[215, 9], [374, 37]], "atoms_Å": "Te 0.000 0.000 0.000; Cl 1.160 -1.861 0.783; I -2.468 -0.609 0.817"}}, {"species": "TeCl", "name": "tellurium monochloride", "formula": "ClTe", "spin": "doublet", "⟨S²⟩_in_ωB97M-V": 0.753, "starts_relaxed": {"by the learned potential": 8, "by DFT, until clearly higher": 1}, "in_PBE0-D3(BJ)": {"bonds_to_the_centre": [{"ligand": "Cl", "count": 1, "distances_Å": {"Te–Cl": 2.31}, "bond_order": 1.04, "relaxed_force_constant_N_per_m": 254, "ligand's_intrinsic_charge_e": -0.27}], "centre's_charge_e": {"intrinsic": 0.27, "Bader": 0.44}, "centre's_intrinsic_spin_population": 0.92, "dipole_moment_D": 1.35, "highest_filled_level_eV": -6.43, "orbital_gap_eV": 2.1, "zero_point_energy_kJ_per_mol": 2.4, "entropy_at_298_K_J_per_mol_K": 253, "strongest_harmonic_infrared_bands_[cm⁻¹,km/mol]": [[394, 27]], "atoms_Å": "Te 0.000 0.000 0.000; Cl -0.025 -2.109 0.943"}}, {"species": "I", "name": "iodine atom", "formula": "I", "smiles": "[I]", "spin": "doublet", "⟨S²⟩_in_ωB97M-V": 0.753}], "run_times": ["search over shapes, conformers and spins, with the learned potential OrbMol-v2, 2 runs (2 to 3 atoms): 7 to 8 s each on 4 vCPUs (AMD EPYC).", "PBE0-D3(BJ) relaxations and vibrations, in the DFT code, 3 runs (1 to 3 atoms): 6 to 179 s each on 4 vCPUs (AMD EPYC).", "single points in four functionals, with PBE0's charges and bond orders, in the DFT code, 3 runs (1 to 3 atoms): 7 to 114 s each on 4 vCPUs (AMD EPYC).", "PBE0 single points without and with spin–orbit coupling, in the DFT code, 3 runs (1 to 3 atoms): 4 to 13 s each on 4 vCPUs (AMD EPYC).", "CCSD(T) in a triple-zeta basis, and MP2 in a quadruple-zeta one, in the DFT code (3 atoms): 21 s on 8 vCPUs (AMD EPYC).", "CCSD(T) in a triple-zeta basis, and MP2 in a quadruple-zeta one, in the DFT code, 2 runs (1 to 2 atoms): 5 to 16 s each on 4 vCPUs (AMD EPYC).", "PBE0-D3(BJ) single points of the two unrelaxed fragments, in the DFT code (2 atoms): 13 s on 4 vCPUs (AMD EPYC)."]}